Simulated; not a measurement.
{"formula": "Ni3Pt2Cu3", "space_group": "Pmmm", "property": "magnetic ground state among collinear orders", "method": {"name": "r²SCAN", "program": "dft", "known_error": "On metals of V to Ni other than oxides and halides in our tests, it told rightly whether a magnet has a net moment or is an antiferromagnet in 82 of 96, made strong magnets' net moments 14% too large on average, and gave moments to 13 of 22 that have no magnetic order. Its competing phases and elements may have used any of our builds. Put on one zero, their energies agreed within 0.13 meV per atom in nine of ten, but about one magnetic run in fifty ended in another state."}, "notes": ["The moments are spins alone, and a site's is that within a sphere whose radius is about 0.4 of its atom's shortest bond.", "A label such as Ni1 counts that element's sites, in the structure's order.", "The values with spin–orbit coupling rest on a further run, with no atom moved and the spins started along c. All the others leave it out.", "Moments that are too large can reverse the polarisation's sign, as they do in iron.", "In our tests r²SCAN made most magnetic metals' net moments too large, a few by over half. A weak moment can be several times too large, and even a large one may not be real."], "caution": "Some of these results are doubtful; see the notes after them.", "values": {"magnetic_order": "ferromagnetic", "kind_of_order_is_decided_in_this_method": true, "net_moment_μB_per_formula_unit": 2.61, "magnetisation_T": 0.31, "site_moments_μB": {"Ni1": 0.77, "Ni2": 0.58, "Ni3": 0.91, "Pt": 0.19, "Cu1": 0.06, "Cu2": 0.04}, "spin_polarisation_at_fermi_level_percent": -46, "with_spin_orbit": {"sizes_of_spin_moments_μB": {"Ni": {"from": 0.6, "to": 0.91}, "Pt": 0.19}, "net_spin_moment_μB_per_formula_unit": 2.66}, "without_it_on_the_same_k_points": {"sizes_of_spin_moments_μB": {"Ni": {"from": 0.61, "to": 0.92}, "Pt": 0.19}, "net_spin_moment_μB_per_formula_unit": 2.7}, "list_of_orders": [{"order": "parallel spins", "energy_meV_per_magnetic_atom": 0}, {"order": "spins opposed in none of the Ni1–Ni3 pairs at 2.58 Å, none of the Ni1–Ni1 pairs at 3.63 Å and half at 7.33 Å (0.8 μB on only 2/3 of the Ni)", "energy_meV_per_magnetic_atom": 5.2}, {"order": "spins opposed in half of the Ni1–Ni3 pairs at 2.58 Å, all of the Ni1–Ni1 pairs at 3.63 Å and none at 7.33 Å", "energy_meV_per_magnetic_atom": 36}]}, "structure": {"cell": {"a": 3.66, "b": 3.632, "c": 7.336}, "sites": [["Ni", "1a", 0, 0, 0], ["Ni", "1c", 0, 0, 0.5], ["Ni", "1f", 0.5, 0.5, 0], ["Pt", "2s", 0.5, 0, 0.2475], ["Cu", "1h", 0.5, 0.5, 0.5], ["Cu", "2r", 0, 0.5, 0.2505]], "relaxed_in": "r²SCAN", "starting_structure": "a calculated one from the Alexandria database"}, "ground_state": {"method": "r²SCAN", "program": "dft", "energy_above_hull_meV_per_atom": 51}, "notes_on_the_results": {"notes": ["By their coarse meshes of k-points, the list's energies can be several meV off.", "The polarisation is averaged over about 0.1 eV, and is negative since it favours the minority spin.", "This is the lowest state found from 15 collinear starts. The list's distances and energies, per Ni, are from rougher runs with fewer k-points, on the structure relaxed from parallel spins. With the two compared states relaxed and with the full k-points, the best other state lies 8.5 meV per Ni higher. The list leaves out further states, from +40 up."]}}